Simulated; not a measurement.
{"formula": "Sc3Rh2Ge4", "space_group": "C2/m", "property": "optical response and colour of a metal", "method": {"name": "r²SCAN", "program": "dft", "known_error": "In our tests on 21 metals, its reflectance near 633 nm missed the measured one by 4 percentage points in the median, but by 19 to 28 in copper, TiN and AuAl₂, and in an earlier test by 38 in VN."}, "notes": ["The spectrum is that of independent particles, without local fields or spin–orbit coupling. The free electrons' damping isn't calculated, but taken as 0.1 eV. The transitions between bands are smeared by 0.1 eV, and their lifetimes, which would smooth peaks and dips, are left out.", "A reflectance is a flat surface's at normal incidence, and the colour is that of its mirror reflection in daylight. They and ε are means over polarisations. The film is free-standing and has that mean ε, and the sunlight is AM1.5G. The sphere is far smaller than the wavelength, and a value for a range is a mean over photon energy.", "The lowest plasmon is taken as the first energy at which ε₁ rises through zero with an ε₂ under 2, or under 5 if that zero is sharp. The strongest peak of energy loss can lie far higher. Over 8 eV ε₁ often grazes zero, so the plasmon can be many eV wide, and another zero could have counted. Its energy hasn't been tested against measurement."], "values": {"unscreened_plasma_energy_of_free_electrons_eV": 2.92, "least_unscreened_plasma_energy_over_polarisations_eV": 1.97, "polarisation_of_plasmon_and_onset": "in the direction in which the crystal conducts best", "lowest_plasmon_eV": 16.89, "interband_onset_eV": null, "reflectance_percent": {"450 nm": 50, "550 nm": 50, "633 nm": 51, "650 nm": 51}, "permittivity_at_633_nm": {"ε1": 4.3, "ε2": 21}, "interband_ε2": {"0.5 eV": 56, "0.75 eV": 41, "1 eV": 29, "1.25 eV": 28, "1.5 eV": 22, "2 eV": 20, "3 eV": 13, "5 eV": 10}, "colour_CIELAB": {"L*": 76, "a*": 0, "b*": 1, "C*": 1}, "sunlight_absorbed_by_an_opaque_piece_percent": 46, "daylight_through_a_10_nm_film_percent": 23, "width_of_hyperbolic_range_eV": 0.0, "absorption_of_a_small_sphere_in_water_um2_per_um3": {"400 to 700 nm": 15, "700 to 1350 nm": 5.4}, "mean_interband_ε2_from_800_to_2500_nm": 33}, "structure": {"cell": {"a": 10.356, "b": 4.152, "c": 7.855, "beta": 111.11}, "sites": [["Sc", "2a", 0, 0, 0], ["Sc", "4i", 0.3701, 0, 0.309], ["Rh", "4i", 0.3172, 0, 0.6382], ["Ge", "4i", 0.0774, 0, 0.3958], ["Ge", "4i", 0.2891, 0, 0.9317]], "relaxed_in": "r²SCAN", "starting_structure": "a calculated one from the Alexandria database"}, "ground_state": {"method": "r²SCAN", "program": "dft", "energy_above_hull_meV_per_atom": 41, "magnetic_order": "none"}, "notes_on_the_results": {"notes": ["The free electrons' plasma energy is 2.92 eV (3.5 along b, 3.1 at 17° from a and 2.0 at 38° from c). The plasmon is given for light polarised in the direction in which the crystal conducts best. That polarisation's ε₁ first rises through zero at 1.07 eV, but with an ε₂ of 30 that is too damped to count as a plasmon. The lowest zero that is sharp, or has little loss, is the plasmon at 16.89 eV.", "For light polarised in the direction in which the crystal conducts best, the ε₂ of the transitions between bands is already over 1 at 0.3 eV, the lowest energy that is looked at, so no onset is given. A clear window, in which it stays under 1 just above the plasmon, is looked for only where the plasmon lies under 5 eV.", "At 633 nm, depending on the polarisation, the reflectance runs from 48 to 54%, a contrast of 5 points by the unrounded values.", "The absorption of a small sphere of it in water has no strong, clear peak between 0.5 and 5 eV, but rises to 48 μm² per μm³ by 5 eV. The sphere's plasmon needs ε₁ near −3.5 and a small ε₂.", "From 0.3 eV, the lowest energy that is looked at, to 1.78 eV, ε₁ is negative for one polarisation and positive for another, and that is the widest of several such stretches. But to count as hyperbolic it has to be larger in size than ε₂ in both, and no such range is 0.05 eV wide. Within that stretch it comes nearest at 0.40 eV, where ε is −30 + 82i along b and 19 + 52i at 33° from c."]}, "run_times": {"this_property": ["r²SCAN single point with independent-particle optics (9 atoms, 480 k-points, 240-point k-mesh for the optics, 135 bands, k·p interpolation between the k-points): 48 s on 16 vCPUs (AMD EPYC)."]}}